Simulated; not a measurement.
{"formula": "Y6Si2SeS3", "space_group": "C2/m", "property": "electric field gradients and quadrupole couplings", "method": {"name": "r²SCAN", "program": "dft", "known_error": "In our tests on 74 crystals, 83 quadrupole couplings of various elements lay typically 10% from the measured ones, and within 25% four times in five, though small ones can be far off."}, "notes": ["The gradients are for atoms at rest. Vzz is the tensor's principal value of largest size. A coupling is the size of eQVzz/h, for the isotope's tabulated quadrupole moment Q (Stone, IAEA, INDC(NDS)-0833, 2021). A site's number counts its element's sites in the structure's order."], "caution": "Some of these results are doubtful; see the notes after them.", "values": {"sites": {"Y1": {"Vzz_1e21_V_per_m2": 1.36, "asymmetry": 0.35}, "Y2": {"Vzz_1e21_V_per_m2": 4.82, "asymmetry": 0.3}, "Y3": {"Vzz_1e21_V_per_m2": -4.78, "asymmetry": 0.03}, "Si": {"Vzz_1e21_V_per_m2": 0.1, "asymmetry": 0.12}, "Se": {"Vzz_1e21_V_per_m2": -2.78, "asymmetry": 0.88}, "S1": {"Vzz_1e21_V_per_m2": -1.41, "asymmetry": 0.44, "Vzz_axis": "at 60° to its shortest bond (to Y)", "isotope": "33S", "quadrupole_coupling_size_MHz": 2.36, "highest_NQR_line_MHz": 1.22}, "S2": {"Vzz_1e21_V_per_m2": -1.35, "asymmetry": 0.1, "Vzz_axis": "at 60° to its shortest bond (to Y)", "isotope": "33S", "quadrupole_coupling_size_MHz": 2.27, "highest_NQR_line_MHz": 1.14}}}, "structure": {"cell": {"a": 17.52, "b": 4.025, "c": 8.07, "beta": 102.86}, "sites": [["Y", "4i", 0.1674, 0, 0.582], ["Y", "4i", 0.1699, 0, 0.0929], ["Y", "4i", 0.496, 0, 0.738], ["Si", "4i", 0.3337, 0, 0.667], ["Se", "2a", 0, 0, 0], ["S", "2c", 0, 0, 0.5], ["S", "4i", 0.3362, 0, 0.1637]], "relaxed_in": "r²SCAN", "starting_structure": "a calculated one from the Alexandria database"}, "ground_state": {"method": "r²SCAN", "program": "dft", "energy_above_hull_meV_per_atom": 29, "magnetic_order": "none"}, "notes_on_the_results": {"notes": ["By Löwdin's projections, S1's p orbital along the axis of Vzz holds 1.59 electrons, and the two across it 1.58 each on average; S2's p orbital along the axis of Vzz holds 1.60 electrons, and the two across it 1.60 each on average. These counts move charge from anions to cations, so they compare only between sites with like neighbours, and to about 0.03 electron. In our tests an imbalance of under 0.2 electron followed the gradient poorly.", "At Y1, Y2, Y3, Si and Se, a coarser mesh of k-points may change the gradient by up to a quarter, or by 0.04 × 10²¹ V/m² where it is small.", "Where the asymmetry is near 1, Vzz's sign and axis say little."]}, "run_times": {"this_property": ["r²SCAN single point with electric field gradients, 2 runs (12 atoms): 11 s (288 k-points) and 19 s (756 k-points) on 16 vCPUs (AMD EPYC).", "r²SCAN single point (12 atoms, 288 k-points): 14 s on 16 vCPUs (AMD EPYC).", "Together these used 12 vCPU-minutes."]}}